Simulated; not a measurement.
{"formula": "SrAg2TiF8", "space_group": "P2/m", "property": "orbital make-up of the electronic states", "method": {"name": "r²SCAN, with Löwdin's projections of the states", "program": "our DFT code", "known_error": "In our tests on 61 crystals, our DFT code and VASP agreed within 0.05 eV on a centre and 1 point on a share nine times in ten, but another choice of orbitals often changes a share by 10 to 60% of itself, and typically moves a centre by 0.1 eV, or by 0.3 for an early metal's d and 0.7 for a metal's p."}, "notes": ["Our DFT code projects the states on free atoms' orbitals, made orthogonal by Löwdin's method, and our own script averages over energy, so counts and shares are approximate.", "A shell's centre is the mean energy of the middle 80% of its filled states, over all its element's atoms, and its marks are the means around their 10% and 90% points. Its count includes its share of the bonds, so a formally empty shell has one too.", "What a shell has below the lowest energy that is counted, as in the 2s bands of N, O and F, is left out, so its count can be short.", "Energies are from the valence-band top, and states are counted down to −12 eV. A shell may have gaps between its marks, so its centre is a mean and needn't be a level. Weight in a distant band can pull a mark far out, and the centre too.", "The shares of the highest filled and the lowest empty state are means over any states that are degenerate with them. Those within 0.3 eV can differ, since a flatter band nearby can outweigh that state.", "The rest of the states lies in shells that aren't named, such as most elements' outer s, or in no orbital, as between the atoms. Most metals' empty p shells aren't projected on, so their neighbours' counts and shares take in part of that weight.", "The empty d shell of Sr is projected on for the shares, and not for the counts.", "The d shell of Sr is wide enough to take in part of the neighbours' states, so its weight in the filled states can be too high.", "The remaining notes are on the crystal's structure and ground state.", "r²SCAN puts Cu's and Ag's filled d levels too high, so such a compound's gap is typically 1 to 2 eV too narrow, and can close."], "values": {"filled_shells": {"Ag 4d": {"electrons_per_atom": 9.9, "centre_eV": -1.02, "lower_mark_eV": -2.6, "upper_mark_eV": -0.3}, "Ti 3d": {"electrons_per_atom": 1.7, "centre_eV": -5.84, "lower_mark_eV": -6.3, "upper_mark_eV": -3.6}, "F 2p": {"electrons_per_atom": 5.6, "centre_eV": -4.32, "lower_mark_eV": -6.0, "upper_mark_eV": -2.8}}, "shares_within_0.3_eV_of_the_valence_band_top_percent": {"Ag 4d": 74, "F 2p": 23, "Ti 3d": 1, "the rest": 1}, "shares_within_0.3_eV_of_the_conduction_band_bottom_percent": {"Ti 3d": 82, "F 2p": 13, "the rest": 4}, "shares_of_the_highest_filled_state_percent": {"Ag 4d": 74, "F 2p": 26}, "shares_of_the_lowest_empty_state_percent": {"Ti 3d": 83, "F 2p": 9, "Sr 4d": 1, "the rest": 7}}, "structure": {"cell": {"a": 4.372, "b": 7.307, "c": 5.617, "beta": 95.18}, "sites": [["Ag", "2i", 0, 0.2542, 0], ["Sr", "1g", 0.5, 0, 0.5], ["Ti", "1h", 0.5, 0.5, 0.5], ["F", "2m", 0.0106, 0, 0.2595], ["F", "2n", 0.141, 0.5, 0.2956], ["F", "4o", 0.3763, 0.3069, 0.6942]], "relaxed_in": "r²SCAN", "starting_structure": "a calculated one from the Alexandria database"}, "ground_state": {"method": "r²SCAN", "program": "our DFT code", "energy_above_hull_meV_per_atom": 64, "magnetic_order": "none"}, "run_times": {"this_property": ["Our DFT code, r²SCAN single point with density of states, 2 runs (12 atoms, 120 k-points, 1,040-point k-mesh for the density of states): 22 to 25 s each on 16 vCPUs (AMD EPYC).", "Of these, the runs added for the analysis of the shells (methods run: r²SCAN) used 6.7 vCPU-minutes.", "Of these, the runs added for the analysis of the band edges (methods run: r²SCAN) used 5.9 vCPU-minutes.", "A calculation may also rest on runs that weren't added for it."]}}